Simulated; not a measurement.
{"formula": "CsNBr", "space_group": "P-3m1", "property": "spin–orbit splittings at the band edges", "method": {"name": "r²SCAN with spin–orbit coupling", "program": "dft", "known_error": "In our tests on 11 semiconductors with no atom heavier than tellurium, r²SCAN's split-off energies were typically 5% under the measured ones (in Carrier and Wei, arXiv:cond-mat/0403409), while its gaps are usually too narrow, and its spin splittings have had only one test against measurement (Sakano et al., arXiv:1205.3005)."}, "notes": ["The bands, and so the gap, were made self-consistent with spin–orbit coupling, with no atom moved.", "The crystal has an inversion, which with time reversal keeps every level twofold, so no band's spins are split.", "Coordinates of k are in the reciprocal axes of the conventional cell.", "The remaining notes are on the crystal's structure and ground state.", "The gap in r²SCAN+rVV10 is typically 20 to 30% too narrow, by our tests."], "structure": {"cell": {"a": 6.145, "c": 7.174}, "sites": [["Cs", "2d", "1/3", "2/3", 0.2446], ["N", "2c", 0, 0, 0.4237], ["Br", "2d", "1/3", "2/3", 0.7446]], "relaxed_in": "r²SCAN+rVV10", "starting_structure": "a calculated one from the Open Quantum Materials Database"}, "values": {"r²SCAN_gap_without_the_coupling_eV": 4.2, "r²SCAN_gap_with_the_coupling_eV": 4.07, "valence_top_at": "K", "conduction_bottom_at": "near k = (0.14, 0.17, 0.49)", "valence_spin_splitting_meV": 0, "valence_spin_splitting_coefficient_α_eV_Å": 0, "conduction_spin_splitting_meV": 0, "conduction_spin_splitting_coefficient_α_eV_Å": 0}, "ground_state": {"method": "r²SCAN+rVV10", "program": "dft", "energy_above_hull_meV_per_atom": 61, "magnetic_order": "none"}, "notes_on_the_results": {"notes": ["Without the coupling, neither edge is a threefold level that lies clear of the other bands, so no split-off energy is given.", "The remaining notes are on the crystal's structure and ground state.", "The crystal's relaxation began in space group C2/m with 6 atoms in the primitive cell, and ended within 0.03 Å of the higher symmetry of space group P-3m1."]}, "run_times": {"this_property": ["r²SCAN single point, 2 runs (6 atoms): 8 s (48 k-points) and 16 s (180 k-points) on 4 vCPUs (Intel Xeon).", "r²SCAN single point with band energies, 2 runs (6 atoms, 48 k-points): 15 s (bands at 66 k-points) and 22 s (bands at 91 k-points) on 4 vCPUs (Intel Xeon).", "r²SCAN+SOC single point with band energies (6 atoms, 48 k-points, with a search for the band edges over many further k-points): 12 s on 16 vCPUs (Intel Xeon).", "Together these used 7.3 vCPU-minutes."]}}